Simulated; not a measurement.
{"formula": "BaZn2(BO3)2", "space_group": "P-1", "property": "lattice thermal conductivity", "of": {"temperature_K": 300}, "method": {"name": "the phonons' Boltzmann equation with three-phonon, four-phonon and isotope scattering, and wave-like tunnelling between branches, on forces from r²SCAN", "program": "The DFT code, phono3py 4.13 and FourPhonon 1.3, with our own scripts for the force constants", "known_error": "In our tests near 300 K, some in PBEsol, crystals that were too anharmonic for this method or had imaginary modes came out at 0.3 to 4 times the measured value."}, "notes": ["The crystal is taken as perfectly ordered, and any mixing of its elements on one kind of site, as in a solid solution, would usually lower the conductivity, and greatly if their masses differ widely.", "An element's sites are numbered in the order in which the structure lists them.", "Wavevectors q are in the reciprocal axes of the conventional cell.", "The remaining notes are on the crystal's structure and ground state.", "The gap in r²SCAN is typically 20 to 30% too narrow, by our tests."], "caution": "Some of these results are doubtful; see the notes after them.", "values": {"conductivity_W_per_m_K": null}, "structure": {"cell": {"a": 4.964, "b": 5.14, "c": 6.901, "alpha": 86.95, "beta": 72.48, "gamma": 62.17}, "sites": [["Ba", "1a", 0, 0, 0], ["Zn", "2i", 0.439, 0.3073, 0.6414], ["B", "2i", 0.2578, 0.3154, 0.279], ["O", "2i", 0.0186, 0.5497, 0.2283], ["O", "2i", 0.3105, 0.032, 0.2489], ["O", "2i", 0.4819, 0.3506, 0.3439]], "relaxed_in": "r²SCAN", "starting_structure": "a calculated one from the Alexandria database"}, "ground_state": {"method": "r²SCAN", "program": "dft", "energy_above_hull_meV_per_atom": 38, "magnetic_order": "none"}, "notes_on_the_results": {"notes": ["The conductivity isn't settled, since the calculation gives its phonons a mean width of 12.0% of their frequencies, which is too wide for the method, whose limit is 8%. That width may be the method's error, since the crystal has stiff bonds, with phonons up to 1402 cm⁻¹, and where such bonds swing, as in a molecular ion, this method can overstate four-phonon scattering. Without four-phonon scattering, whose calculated rates are unsure once they are so high, the mean width would be 4.4%. The fitted force constants give no imaginary phonon.", "The solution itself came to 0.95 W/(m K), as a mean over directions. That and the figures below may be far off, and count as no values. In our tests, crystals that were too anharmonic mostly came out at 0.4 to 0.9 times their measured conductivities, but CuI at 4 times. The force constants were fitted to the forces in 142 randomly displaced supercells, with Born charges found by perturbation theory with r²SCAN.", "By direction, the solution came to 1.03 W/(m K) along a, 0.98 along b and 0.93 along c, and its principal values are 0.62, 0.96 and 1.26. The lowest lies 27° from the normal to a and b.", "The heat capacity is 2.10 MJ/(m³ K). In displacements as large as classical thermal motion's, the cubic forces are 15% of the harmonic ones. The strongest bonds set that figure, which says little of a loosely held atom. Over all the modes, most of which carry little heat, the phonons' widths are on average 12.0% of their frequencies, and would be 4.4% without four-phonon scattering. Four-phonon collisions make 53% of the scattering of those that carry the heat.", "Half of the heat is carried by phonons below 72 cm⁻¹, and nine tenths below 312, in a spectrum that reaches 1402 and whose widest gap runs from 958 to 1181. Half is carried by free paths of over 1.3 nm, in modes that hold 4.0% of the heat capacity. Half is carried by phonons that are faster than 2.0 km/s, and half by those that live longer than 0.68 ps. These medians follow whichever modes still carry the heat, so more scattering can raise them. Those figures are of the mean over directions. In the worst one, half of the heat is carried by modes that hold 2.2% of the heat capacity, and the carriers' velocities have a median component that way of 1.1 km/s, and their lifetimes a median of 0.77 ps. In the best, those are 2.6%, 1.7 km/s and 0.62 ps.", "By frequency, in steps of 50 cm⁻¹ from zero, the shares of the heat are 38, 24, 15, 8, 2, 2, 5 and 3%, with 2% above 400. By branch, counted from the lowest at each wavevector, the first 6 carry 23, 18, 9, 5, 5 and 5%, and the other 27 together 34%.", "These are the 8 modes with the largest shares of the heat on this mesh of 847 wavevectors, each with its number of equivalent wavevectors, its frequency, speed and lifetime, and their joint share: branch 1 at q = (1/11, 1/11, 0), ×2, 16 cm⁻¹, 2.2 km/s, 17 ps, 1.8%; branch 1 at q = (1/11, 0, 0), ×2, 16 cm⁻¹, 2.8 km/s, 10 ps, 1.8%; branch 2 at q = (0, 0, 1/7), ×2, 20 cm⁻¹, 3.3 km/s, 5.7 ps, 1.5%; branch 1 at q = (0, 1/11, 0), ×2, 14 cm⁻¹, 2.1 km/s, 15 ps, 1.5%; branch 1 at q = (0, 1/11, −1/7), ×2, 22 cm⁻¹, 2.8 km/s, 8.0 ps, 1.2%; branch 2 at q = (2/11, 2/11, 1/7), ×2, 37 cm⁻¹, 4.3 km/s, 4.0 ps, 1.1%; branch 3 at q = (1/11, 0, 0), ×2, 37 cm⁻¹, 5.7 km/s, 1.6 ps, 1.1%; branch 1 at q = (1/11, 1/11, 1/7), ×2, 12 cm⁻¹, 2.2 km/s, 9.7 ps, 1.1%. The modes nearest Γ also stand for the longer waves that the mesh misses, so their shares, and those of the lowest frequencies, depend on the mesh. The four-phonon rates are sampled at random, so the lifetime and share of a mode that is scattered mostly that way can be far off.", "It would be 112% higher without four-phonon scattering, 1% higher with one isotope of each element, and the same by relaxation times, which treat every collision as resisting the flow. The rise without four-phonon scattering is more than those collisions' share suggests, partly since it rests on modes with little other scattering, which are sampled coarsely. Tunnelling between modes gives 44% of it, or 0.42 W/(m K), which is left out of the shares of the heat above. Our own correction for the longest sound waves, which phono3py's mesh samples poorly, gives 5% of the conductivity. In grains of 100 nm, whose walls scatter every phonon, it is 0.92 W/(m K), or 97% as much. That includes 0.42 W/(m K) of tunnelling, which was calculated again with the walls' scattering added to the modes' widths. Of the heat in those grains, tunnelling aside, half is carried below 77 cm⁻¹ and nine tenths below 314, and the lowest three branches carry 48%. With tunnelling, the conductivity within such a grain is 1.00 W/(m K) along a, 0.94 along b and 0.91 along c. Tunnelling isn't calculated again for the mean values without four-phonon scattering and with one isotope of each element, but is held at 0.42 W/(m K).", "By the fitted force constants, the lowest optical mode at Γ is 56 cm⁻¹, with 64% of its kinetic energy on O (61% on O2) and 26% on Ba; and the lowest mode of the waves that double the cell, at q = (0, 1/2, 1/2), is 14 cm⁻¹, with 47% of its kinetic energy on Ba, 32% on Zn and 20% on O. Under 40 cm⁻¹ the fit can be off by tens of cm⁻¹, and can hide a weak instability. A mode can be low because its atoms are heavy, so these shares needn't show which atom is held most loosely.", "At 300 K its phonons are strongly damped. Heat then also shifts their frequencies, which is left out, and can change the value by a third or more. The widths and the four-phonon share may be too high, and the conductivity too low, since the crystal has stiff bonds, with phonons up to 1402 cm⁻¹, and where such bonds swing, as in a molecular ion, this method can overstate four-phonon scattering.", "In its harmonic spectrum, by frozen waves, a mode at Γ or on the zone's boundary is too soft, beside the calculation's noise, to be sure of its frequency or that it's real.", "The remaining notes are on the crystal's structure and ground state.", "Another structure of this formula, a measured one (COD 1511004) in space group P2_12_12_1, lies 33 meV per atom below the crystal."]}, "run_times": {"this_property": ["Drawing of randomly displaced supercells: 2 s on 4 vCPUs (Intel Xeon).", "r²SCAN single point, 120 runs: from 9 s (33 atoms, 2×2×2 k-mesh) to 24 s (55 atoms, 6 k-points) on 4 vCPUs, summing to 32 min.", "r²SCAN single point, 26 runs (55 atoms): from 6 s to 25 s (both of those: 2×2×2 k-mesh) on 16 vCPUs, summing to 4.3 min.", "r²SCAN DFPT permittivity and Born charges with their ground state (11 atoms, 75 k-points, further k-points of its own for the field's response): 8 s on 16 vCPUs (AMD EPYC).", "phono3py and FourPhonon, phonon Boltzmann transport with three-phonon scattering and randomly sampled four-phonon processes, after a fit of force constants to given forces (11 atoms, 847 three-phonon q-points): 11 min on 16 vCPUs (AMD EPYC).", "Together these used 6.1 vCPU-hours."]}}